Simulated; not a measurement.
{"formula": "Dy3InN", "space_group": "Pm-3m", "property": "Bader charges", "method": {"name": "r²SCAN, with Bader's analysis of the density", "program": "our DFT code", "known_error": "In our tests on ten compounds of lanthanides with 4f in the core, our DFT code's charge on the lanthanide was 0.03 to 0.08 e higher than VASP's, and no other element's differed by more."}, "notes": ["A Bader charge is not an oxidation state: in a salt it's usually smaller, and in an alloy it also counts how the atoms share the space.", "Our own script averages the atoms' charges, and gives any maximum of the density on a bond between two like atoms of a non-metal or metalloid to those atoms.", "Electrons between the atoms, as in an electride, count as an atom's unless the density has a maximum there.", "The remaining notes are on the crystal's structure and ground state.", "Dy is calculated as trivalent, with its 4f electrons held in the core, so their moment and levels are left out. Its PAW file is pslibrary's, regenerated with an added f projector that was set by agreement with VASP."], "structure": {"cell": {"a": 4.791}, "sites": [["Dy", "3c", 0, 0.5, 0.5], ["In", "1a", 0, 0, 0], ["N", "1b", 0.5, 0.5, 0.5]], "relaxed_in": "r²SCAN", "starting_structure": "a measured one from the Crystallography Open Database"}, "values": {"mean_charges_e": {"Dy": 1.38, "In": -2.15, "N": -1.99}, "mean_basin_volumes_Å3": {"Dy": 18.5, "In": 40.0, "N": 14.5}}, "ground_state": {"method": "r²SCAN", "program": "our DFT code", "energy_above_hull_meV_per_atom": 0, "magnetic_order_without_4f_moments": "none"}, "run_times": {"this_property": ["Our DFT code, r²SCAN single point with Bader charges (5 atoms, 864 k-points): 10 s on 4 vCPUs (AMD EPYC)."]}}